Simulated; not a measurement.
{"formula": "Cu2ZnSiS4", "space_group": "I-42m", "property": "point defect", "of": {"defect": "F on S's site"}, "method": {"name": "r²SCAN supercell at one k-point, searched from several starting structures in PBEsol, corrected for its size, and set against HSE06's band edges", "program": "VASP 6.6.1, with our DFT code for the band edges and the permittivity, and pydefect 0.10.1 for the correction"}, "notes": ["Charges from +1 to −3 were calculated, in a supercell of 48 atoms whose images lie 9.8 Å apart. There, at one mean-value k-point, away from Γ, VASP relaxed 19 defect structures with PBEsol, and then, with r²SCAN, the best at each charge that the defect held. A relaxation stops, often at its first step in the second functional, once it is predicted to gain under 4 meV more in the first or 8 meV in the second, and that gain is counted. One that runs out of steps may have up to 50 meV left. The size correction (after Kumagai and Oba) uses a static permittivity of 8.4 to 9.4 by axis.", "F₂ is taken as no richer than at 1000 K and 1 bar, and all else is at 0 K.", "The remaining notes are on the crystal's structure and ground state.", "r²SCAN puts Cu's and Ag's filled d levels too high, so such a compound's gap is typically 0.6 to 1.1 eV too narrow, and can close."], "caution": "Some of these results are doubtful; see the notes after them.", "values": {"host_band_gap_eV": 2.54, "stable_charges": [1, -1], "transition_levels": [{"charges": "+1/-1", "above_valence_band_eV": 1.73, "below_conduction_band_eV": 0.81}], "formation_energy_with_fermi_level_at_valence_band_top_eV": {"+1": 0.54, "-1": 4.01, "-2": 7.04, "-3": 9.66}, "formation_energy_with_fermi_level_in_mid_gap_eV": 1.81, "growth_for_these_energies": {"favours_the_defect": "most", "chemical_potentials_from_elements_at_0_K_eV": {"F": -4.12, "S": -1.01}, "in_equilibrium_with": ["elemental Cu", "solid Cu₄Si from our own calculations", "solid ZnS from the Materials Project", "solid SiF₄ from the Materials Project"]}}, "structure": {"cell": {"a": 5.225, "c": 10.486}, "sites": [["Cu", "4d", 0, 0.5, 0.25], ["Zn", "2a", 0, 0, 0], ["Si", "2b", 0, 0, 0.5], ["S", "8i", 0.2333, 0.2333, 0.3772]], "relaxed_in": "r²SCAN", "starting_structure": "a calculated one from the Alexandria database"}, "ground_state": {"method": "r²SCAN", "program": "our DFT code", "energy_above_hull_meV_per_atom": 0, "magnetic_order": "none"}, "notes_on_the_results": {"notes": ["Aligned by the mean electrostatic potential, HSE06's valence-band top lies 0.73 eV below r²SCAN's, and its conduction-band bottom 0.14 eV above r²SCAN's, whose gap is 1.67 eV with the supercell's settings. Unless it is said below, a deep level stays put while those edges move, so its depth changes by that edge's shift.", "The level (+1/−1) takes more than one electron at once (negative U), and there the charge 0 lies 0.77 eV higher by a hydrogen-like estimate.", "At a charge of +1, it has 1 Si at 1.62 Å, where S had 1 Si at 2.15 Å, 2 Cu at 2.28 Å and 1 Zn at 2.35 Å (of which 2 Cu are now 3.17 to 3.22 Å away and 1 Zn is now 3.05 Å away), and lies 0.6 Å off the site. At a charge of −1, it has 1 Zn at 1.91 Å and 2 Cu at 2.25 to 2.30 Å, where S had 1 Si at 2.15 Å, 2 Cu at 2.28 Å and 1 Zn at 2.35 Å (of which 1 Si is now 3.03 Å away), and lies 1.1 Å off the site, and one Cu atom has moved 1.0 Å towards the defect's site.", "At a charge of −3 it or the atoms near it can rearrange, but the best such structure that was found misses being stable by 0.57 eV where it comes nearest: it has 1 Zn at 1.90 Å and 1 Cu at 1.97 Å, where S had 1 Si at 2.15 Å, 2 Cu at 2.28 Å and 1 Zn at 2.35 Å (of which 1 Cu is now 2.67 Å away and 1 Si is now 3.53 Å away), and lies 1.6 Å off the site, and one Cu atom has moved 1.8 Å towards the defect's site.", "The size correction reaches 2.1 eV, so the energy at a charge of −3 is less sure. Only the nearest neighbours are listed, so longer bonds may be left out. HSE06 often makes so wide a gap too narrow, by a few tenths of an eV or, in the widest, by over 2 eV, so levels may lie further from one edge or both than is given, and one just inside the true gap may be missed. The edges' error also passes into the formation energies of charged states, and of those with a shallow or localised carrier.", "Another form of this crystal is 4 meV per atom lower, so this one may be unstable to a distortion that this supercell can't hold."], "on_the_method": {"known_error": "Twenty donors' levels were 0.15 eV from measured ones on average, but the seven deeper than 0.1 eV were 0.4 off and the worst 1.4; formation energies were 0.5 eV off for Schottky and Frenkel pairs, nearly all in halides, and a like calculation of neutral oxygen vacancies was 0.8 eV off."}}, "run_times": {"this_property": ["Our DFT code, r²SCAN single point (8 atoms, 75 k-points): 6 s on 4 vCPUs (AMD EPYC).", "Our DFT code, HSE06 single point with band energies (8 atoms, 75 k-points, bands at 3 k-points): 46 s on 16 vCPUs (AMD EPYC).", "Our DFT code, r²SCAN single point with band energies (8 atoms, 147 k-points, bands at 4 k-points): 6 s on 4 vCPUs (AMD EPYC).", "Our DFT code, r²SCAN DFPT Γ-point phonons, permittivity and Born charges with their ground state (8 atoms, 5×5×5 k-mesh, further k-points of its own for the field's response): 24 s on 16 vCPUs (AMD EPYC).", "pydefect, finite-size charge corrections, 23 runs: 2 to 3 s each on 4 vCPUs, summing to 49 s.", "Its runs, timed or not, include those on the perfect crystal, and any on an element, but not those behind its hull of competing phases."]}}